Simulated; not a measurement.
{"formula": "Ti2S3", "space_group": "Cc", "property": "magnetic moments under pressure", "method": {"name": "r²SCAN, from cells of slightly less and more volume with the shape and atoms relaxed, at 0 K", "program": "dft", "known_error": "In our tests of r²SCAN on three strongly magnetic metals, the net moment's fall with pressure was within 12% of the measured one in two of them, but three times too small in YFe₂, and in 29 crystals whose d ln m/d ln V was 1 or more, another meta-GGA found no magnetic order in half, and typically differed by a factor of two in the rest."}, "caution": "Some of these results are doubtful; see the notes after them.", "structure": {"cell": {"a": 10.3, "b": 5.943, "c": 11.954, "beta": 106.57}, "sites": [["Ti", "4a", 0, 0.0774, 0], ["Ti", "4a", 0.078, 0.4162, 0.2339], ["Ti", "4a", 0.1705, 0.4135, 0.5032], ["Ti", "4a", 0.3281, 0.0878, 0.9998], ["S", "4a", 0.0397, 0.2444, 0.6262], ["S", "4a", 0.1233, 0.0873, 0.373], ["S", "4a", 0.2108, 0.2455, 0.1268], ["S", "4a", 0.2883, 0.4178, 0.873], ["S", "4a", 0.3728, 0.251, 0.6262], ["S", "4a", 0.4608, 0.081, 0.3779]], "relaxed_in": "r²SCAN", "starting_structure": "a guess, made by putting other elements into another crystal's structure, and relaxing or resizing it with learned potentials"}, "values": {"log_moment_slope_with_log_volume": null, "hydrostatic_bulk_modulus_GPa": 81.0}, "ground_state": {"method": "r²SCAN", "program": "dft", "energy_above_hull_meV_per_atom": 0, "magnetic_order": "antiferromagnetic", "kind_of_order_is_decided_in_this_method": false}, "notes_on_the_results": {"notes": ["With 2% less and more volume (steps of 0.02 in ln V), and the shape and atoms relaxed, in the same magnetic order, the pressure changes by +1.64 and −1.60 GPa, which is a bulk modulus of 81.0 GPa. Each 1% of volume changes a by 0.34%, b by 0.33% and c by 0.33%, and the angles too.", "The integral of the spin density's size, which is 0.15 μB per atom, changes by −27.38% when squeezed and by +11.03% when stretched. Those make no single slope, as where the spin state changes. The squeezed side alone gives a d ln m/d ln V of 13.69 and the stretched side 5.51, and neither counts as a result.", "The remaining notes are on the crystal's structure and ground state.", "The magnetic order is undecided, since the lowest states are too close to rank with confidence. DFT often gives a metal weak moments that the real one lacks, so this one's may not be real."]}, "run_times": {"this_property": ["r²SCAN relaxation in a fixed cell, 9 runs (20 atoms, 288 k-points, spin-polarised): from 2.7 min (2 steps) to 6.5 min (5 steps) on 16 vCPUs (AMD EPYC), summing to 47 min."]}}